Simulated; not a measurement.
{"formula": "LiCuZrSeS2", "space_group": "Cmcm", "property": "orbital make-up of the electronic states", "method": {"name": "r²SCAN, with Löwdin's projections of the states", "program": "our DFT code", "known_error": "In our tests on 61 crystals, our DFT code and VASP agreed within 0.05 eV on a centre and 1 point on a share nine times in ten, but another choice of orbitals often changes a share by 10 to 60% of itself, and typically moves a centre by 0.1 eV, or by 0.3 for an early metal's d and 0.7 for a metal's p."}, "notes": ["Our DFT code projects the states on free atoms' orbitals, made orthogonal by Löwdin's method, and our own script averages over energy, so counts and shares are approximate.", "A shell's centre is the mean energy of the middle 80% of its filled states, over all its element's atoms, and its marks are the means around their 10% and 90% points. Its count includes its share of the bonds, so a formally empty shell has one too.", "Energies are from the valence-band top, and states are counted down to −12 eV, or −17 for Zr 4d, Se 4p and S 3p. A shell may have gaps between its marks, so its centre is a mean and needn't be a level. Weight in a distant band can pull a mark far out, and the centre too.", "The shares of the highest filled and the lowest empty state are means over any states that are degenerate with them. Those within 0.3 eV can differ, since a flatter band nearby can outweigh that state.", "The rest of the states lies in shells that aren't named, such as most elements' outer s, or in no orbital, as between the atoms. Most metals' empty p shells aren't projected on, so their neighbours' counts and shares take in part of that weight.", "These states are calculated without spin–orbit coupling, which would split Se 4p.", "The remaining notes are on the crystal's structure and ground state.", "r²SCAN puts Cu's and Ag's filled d levels too high, so such a compound's gap is typically 0.6 to 1.1 eV too narrow, and can close."], "values": {"filled_shells": {"Cu 3d": {"electrons_per_atom": 9.6, "centre_eV": -2.94, "lower_mark_eV": -4.5, "upper_mark_eV": -1.4}, "Zr 4d": {"electrons_per_atom": 2.7, "centre_eV": null, "lower_mark_eV": null, "upper_mark_eV": -1.5}, "Se 4p": {"electrons_per_atom": 4.8, "centre_eV": -3.42, "lower_mark_eV": -5.4, "upper_mark_eV": -1.1}, "S 3p": {"electrons_per_atom": 4.8, "centre_eV": -3.69, "lower_mark_eV": -5.4, "upper_mark_eV": -1.5}}, "shares_within_0.3_eV_of_the_valence_band_top_percent": {"Se 4p": 54, "Cu 3d": 26, "S 3p": 13, "Zr 4d": 4, "the rest": 2}, "shares_within_0.3_eV_of_the_conduction_band_bottom_percent": {"Zr 4d": 75, "S 3p": 14, "Cu 3d": 2, "Se 4p": 2, "the rest": 8}, "shares_of_the_highest_filled_state_percent": {"Se 4p": 59, "Cu 3d": 25, "S 3p": 14, "the rest": 1}, "shares_of_the_lowest_empty_state_percent": {"Zr 4d": 71, "S 3p": 12, "Cu 3d": 5, "Se 4p": 2, "the rest": 11}}, "structure": {"cell": {"a": 3.68, "b": 12.562, "c": 9.985}, "sites": [["Li", "4c", 0, 0.2232, 0.25], ["Cu", "4c", 0, 0.525, 0.25], ["Zr", "4a", 0, 0, 0], ["Se", "4c", 0, 0.8998, 0.25], ["S", "8f", 0, 0.3678, 0.5691]], "relaxed_in": "r²SCAN", "starting_structure": "a calculated one from the Open Quantum Materials Database"}, "ground_state": {"method": "r²SCAN", "program": "our DFT code", "energy_above_hull_meV_per_atom": 30, "magnetic_order": "none"}, "notes_on_the_results": {"notes": ["Part of Zr 4d lies far down, among the s bands, which pull its lower mark down to −10.2 eV, and can pull its centre too, which comes out at −4.03 eV, so neither is given as a value."]}, "run_times": {"this_property": ["Our DFT code, r²SCAN single point with density of states (12 atoms, 192 k-points, 1,536-point k-mesh for the density of states): 42 s on 16 vCPUs (Intel Xeon)."]}}